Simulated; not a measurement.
{"formula": "ZrGe2", "space_group": "Cmcm", "property": "pair of antisites", "of": {"defect": "Ge and Zr on each other's sites", "charge": 0}, "method": {"name": "r²SCAN supercell, relaxed in a fixed cell", "program": "dft", "known_error": "It wasn't checked against measurement; in seven tests a larger cell changed it by up to 0.34 eV, and may change it by more where the two atoms aren't neighbours or leave their sites."}, "notes": ["Two nearby atoms of unlike elements, from among Ge and Zr, were exchanged in a supercell of 54 atoms that repeats every 9.5 Å, and all atoms were relaxed in the fixed cell.", "An element's sites are numbered in the order in which the structure lists them."], "structure": {"cell": {"a": 3.815, "b": 15.235, "c": 3.77}, "sites": [["Zr", "4c", 0, 0.1062, 0.25], ["Ge", "4c", 0, 0.4425, 0.25], ["Ge", "4c", 0, 0.7496, 0.25]], "relaxed_in": "r²SCAN", "starting_structure": "a measured one from the Crystallography Open Database"}, "values": {"energy_to_exchange_two_nearby_atoms_eV": 3.54}, "ground_state": {"method": "r²SCAN", "program": "dft", "energy_above_hull_meV_per_atom": 0, "magnetic_order": "none"}, "notes_on_the_results": {"notes": ["The cheapest pair is Ge1–Zr (2.78 Å), whose exchange takes 3.54 eV.", "The mean distance to the atoms that were nearest to each site goes from 2.71 to 2.94 Å with Zr on Ge1's site and from 2.84 to 2.76 Å with Ge on Zr's site. The distances that shorten by 0.4 Å or more, to under 3.6 Å, are 2 Ge–Zr from 3.49 to 2.80 Å, 1 Ge–Ge from 2.89 to 2.47 Å and 2 Ge–Zr from 3.79 to 3.23 Å. Besides, 1 Ge and 1 Zr move by 0.8 to 0.9 Å.", "A learned potential (PET-OMat) gave DFT its first guesses, and found no other low minimum by pushing the atoms around this pair, leaving aside any in which it goes back. Also relaxed: Ge2–Zr (2.89 Å), 0.38 eV higher. A further pair was relaxed only with that potential, which puts Ge1–Zr (3.14 Å) higher, though it can misrank them."]}, "run_times": {"this_property": ["The learned potential PET-OMat, relaxations of a supercell with an antisite pair (54 atoms, 3 defect positions): 23 s on 16 vCPUs (Intel Xeon).", "r²SCAN relaxation in a fixed cell, 3 runs (54 atoms, 16 k-points): from 3.1 min (4 steps) to 9.6 min (8 steps) on 16 vCPUs (AMD EPYC), summing to 16 min.", "r²SCAN single point, 5 runs (54 atoms): from 3.6 min (16 k-points, spin-polarised) to 15 min (144 k-points) on 16 vCPUs (AMD EPYC), summing to 33 min.", "r²SCAN single point, 2 runs (6 atoms): 5 s (144 k-points) and 19 s (1,296 k-points) on 4 vCPUs (AMD EPYC).", "Together these used 13 vCPU-hours.", "Its runs, timed or not, include those on the perfect crystal."]}}